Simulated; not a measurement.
{"formula": "Zr5Ni4Al", "space_group": "P4/m", "property": "Bader charges", "method": {"name": "r²SCAN, with Bader's analysis of the density", "program": "our DFT code", "known_error": "In our tests on over 100 crystals, our DFT code's and VASP's mean charges of an element differed by 0.01 e in the median, and by about 0.3 e at most, in perchlorates, where our DFT code's match a calculation with all the electrons."}, "notes": ["Sites are numbered by element in the order of the structure's list, and are given only where an element's atoms differ by 0.05 e or more.", "A Bader charge is not an oxidation state: in a salt it's usually smaller, and in an alloy it also counts how the atoms share the space.", "Our own script averages the atoms' charges, and gives any maximum of the density on a bond between two like atoms of a non-metal or metalloid to those atoms.", "Electrons between the atoms, as in an electride, count as an atom's unless the density has a maximum there."], "caution": "The crystal's structure or ground state is in some doubt; see the notes after the results.", "values": {"mean_charges_e": {"Zr": 1.3, "Ni": -1.57, "Al": -0.2}, "charges_of_unlike_sites_e": {"Zr1": 0.89, "Zr2": 1.4}, "mean_basin_volumes_Å3": {"Zr": 15.5, "Ni": 18.9, "Al": 17.2}}, "structure": {"cell": {"a": 7.159, "c": 3.317}, "sites": [["Zr", "1a", 0, 0, 0], ["Zr", "4k", 0.1879, 0.3522, 0.5], ["Ni", "4j", 0.1225, 0.6319, 0], ["Al", "1c", 0.5, 0.5, 0]], "relaxed_in": "r²SCAN", "starting_structure": "a calculated one from the Materials Project"}, "ground_state": {"method": "r²SCAN", "program": "our DFT code", "energy_above_hull_meV_per_atom": 15, "magnetic_order": "none"}, "notes_on_the_results": {"notes": ["The remaining notes are on the crystal's structure and ground state.", "Learned potentials relaxed some other structures of this formula and put them higher, and DFT didn't calculate them, so one may still be lower."]}, "run_times": {"this_property": ["Our DFT code, r²SCAN single point with Bader charges (10 atoms, 500 k-points): 24 s on 4 vCPUs (AMD EPYC)."]}}